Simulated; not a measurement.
{"formula": "K2PO3F", "space_group": "Pnma", "property": "surface energy and band edges", "of": {"face": "(1 0 1)", "termination": "F, with F at 0.67 Å beneath it as cut"}, "method": {"name": "r²SCAN on a slab, with HSE06 for the band edges that are marked so", "program": "dft", "known_error": "In our tests on ten faces, ionisation energies were on average 0.4 eV off in HSE06 and 0.8 in r²SCAN, and up to 1.1 and 1.7 too low (MgO), and seven faces' affinities 0.3 and 0.4 eV off on average, and up to 0.9 and 1.2; the surface energy is untested."}, "notes": ["The band edges are the crystal's own, and leave out the face's states in the gap.", "The cut isn't flat, but goes round some atoms.", "The cut breaks 13.4 K–O (2.73 to 2.99 Å) and 8.0 K–F (2.66 to 2.77 Å) bonds per nm², for the two new faces together.", "The slab is bare and stoichiometric. A learned potential (PET-OMat) chose its cut and starting positions, from which r²SCAN relaxed it, with its middle held. A reconstruction may have been missed.", "The remaining notes are on the crystal's structure and ground state.", "The gap in r²SCAN is typically 20 to 30% too narrow, by our tests."], "caution": "Some of these results are doubtful; see the notes after them.", "structure": {"cell": {"a": 7.554, "b": 5.935, "c": 10.075}, "sites": [["K", "4c", 0.0121, 0.25, 0.2196], ["K", "4c", 0.1724, 0.25, 0.5734], ["P", "4c", 0.2366, 0.25, 0.9118], ["O", "4c", 0.3205, 0.25, 0.048], ["O", "8d", 0.2381, 0.5356, 0.334], ["F", "4c", 0.0232, 0.25, 0.9443]], "relaxed_in": "r²SCAN", "starting_structure": "a calculated one from the Materials Project", "slab": {"atoms": 84, "thickness_A": 18.1, "surface_cell": {"a": 5.94, "b": 12.59, "gamma": 90.0}}}, "values": {"surface_energy_J_per_m2": 0.34, "ionisation_energy_eV": 6.28, "electron_affinity_eV": 0.94, "ionisation_energy_hse06_eV": 7.12, "electron_affinity_hse06_eV": 0.72, "gap_at_face_eV": 4.34, "filled_surface_states_above_valence_top_eV": 0.63, "empty_surface_states_below_conduction_bottom_eV": 0.37, "tensile_surface_stress_averaged_over_directions_N_per_m": -0.1, "outer_atoms_move_out_from_slab_middle_A": {"F": -0.08}}, "ground_state": {"method": "r²SCAN", "program": "dft", "energy_above_hull_meV_per_atom": 0, "magnetic_order": "none"}, "notes_on_the_results": {"notes": ["The lowest of the face's empty states lies only 1.31 eV under the vacuum level, and so may reach well outside the face.", "Another cut of this face gives 0.4 J/m²."]}, "run_times": {"this_property": ["The learned potential PET-OMat, first guess at the structure, which DFT may not use (28 atoms): 10 s on 4 vCPUs (AMD EPYC).", "The learned potential PET-OMat, screening and relaxations of candidate slabs, 4 runs (at most 128 atoms): from 2.9 min (1 face) to 16 min (13 faces) on 16 vCPUs, summing to 30 min.", "r²SCAN relaxation in a fixed cell, 10 runs (cell with vacuum): from 24 s (56 atoms, 6 k-points, 7 steps) to 70 s (84 atoms, 9 k-points, 6 steps) on 16 vCPUs, summing to 7.3 min.", "r²SCAN single point, 12 runs (cell with vacuum): from 19 s (56 atoms, 6 k-points) to 52 s (84 atoms, 8 k-points) on 16 vCPUs, summing to 6.5 min.", "r²SCAN single point, 6 runs: from 27 s (28 atoms, 36 k-points) to 57 s (56 atoms, 6 k-points, cell with vacuum) on 4 vCPUs (Intel Xeon), summing to 3.8 min.", "r²SCAN single point with band energies, 5 runs (84 atoms, cell with vacuum): from 59 s (8 k-points, bands at 18 k-points) to 2.4 min (12 k-points, bands at 22 k-points) on 16 vCPUs (Intel Xeon), summing to 8.2 min.", "r²SCAN single point with band energies (28 atoms, 18 k-points, bands at 1 k-point): 16 s on 4 vCPUs (Intel Xeon).", "HSE06 single point, 6 runs: from 20 s (28 atoms, 18 k-points) to 2.5 min (56 atoms, 6 k-points, cell with vacuum) on 16 vCPUs (Intel Xeon), summing to 7.8 min.", "Together these used 16 vCPU-hours.", "These runs were for 5 cuts of its faces together."]}}